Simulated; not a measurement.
{"formula": "RbGaCr2O8", "space_group": "C2/m", "property": "point defect", "of": {"defect": "interstitial Cr"}, "method": {"name": "r²SCAN supercell at one k-point, searched from several starting structures in PBEsol, corrected for its size, and set against HSE06's band edges", "program": "VASP 6.6.1, with our DFT code for the band edges and the permittivity, and pydefect 0.10.1 for the correction"}, "notes": ["Charges from +6 to 0 were calculated, in a supercell of 48 atoms whose images lie 9.7 Å apart. There, at one mean-value k-point, away from Γ, VASP relaxed 29 defect structures with PBEsol, and then, with r²SCAN, the best at each charge that the defect held. A relaxation stops, often at its first step in the second functional, once it is predicted to gain under 4 meV more in the first or 8 meV in the second, and that gain is counted. One that runs out of steps may have up to 50 meV left. The size correction (after Kumagai and Oba) uses a static permittivity of 5.4 to 9.1 by axis.", "Only its likeliest places were calculated, so a lower one may have been missed. Only the nearest neighbours are listed, so longer bonds may be left out.", "The remaining notes are on the crystal's structure and ground state.", "In a chromate or an alkali metal's vanadate, the gap in r²SCAN can be too wide, as four were by 15 to 23% in our tests."], "caution": "Some of these results are doubtful; see the notes after them.", "values": {"stable_charges": null, "transition_levels": null, "formation_energy_with_fermi_level_at_valence_band_top_eV": null, "formation_energy_with_fermi_level_in_mid_gap_eV": null}, "structure": {"cell": {"a": 8.59, "b": 5.442, "c": 8.035, "beta": 95.94}, "sites": [["Rb", "2a", 0, 0, 0], ["Ga", "2c", 0, 0, 0.5], ["Cr", "4i", 0.3771, 0, 0.695], ["O", "4i", 0.2278, 0, 0.5518], ["O", "4i", 0.3231, 0, 0.8794], ["O", "8j", 0.0159, 0.2491, 0.327]], "relaxed_in": "r²SCAN", "starting_structure": "a calculated one from the Materials Cloud three-dimensional crystals database, as copied in the data set Massive Atomic Diversity"}, "ground_state": {"method": "r²SCAN", "program": "our DFT code", "energy_above_hull_meV_per_atom": 0, "magnetic_order": "none"}, "notes_on_the_results": {"notes": ["The band edges are HSE06's, by our DFT code, 3.8 eV apart. Aligned by the mean electrostatic potential, HSE06's valence-band top lies 0.67 eV below r²SCAN's, and its conduction-band bottom 0.44 eV above r²SCAN's, whose gap is 2.65 eV with the supercell's settings. Unless it is said below, a deep level stays put while those edges move, so its depth changes by that edge's shift.", "The defect's levels aren't settled, since at a charge of +6, +4 and +3 the whole cell rearranged. Started from the same rearrangement, the perfect supercell gains nothing that matters in PBEsol, so the rearrangement is the defect's own, and reaches too far for this cell.", "The study goes on without counting those runs of the defect, so none of the numbers below is settled. As the Fermi level rises through the gap, the defect's charge goes from +5 to +2, then +1, then 0. (+5/+2) lies 0.06 eV above the valence-band top and 3.70 eV below the conduction-band bottom. It takes more than one electron at once (negative U), and there the charge +4 lies 1.01 eV higher and +3 lies 0.21 eV higher. (+2/+1) lies 2.30 eV above the valence-band top and 1.46 eV below the conduction-band bottom. (+1/0) lies 2.94 eV above the valence-band top and 0.82 eV below the conduction-band bottom.", "At a charge of +5, with one unpaired electron and 77% of the atoms' spin on one Cr, it has 5 O at 1.71 to 2.01 Å, and 4 O atoms have moved 1.3 to 1.6 Å off their sites. At a charge of +2, with four unpaired electrons and 69% of the atoms' spin on one Cr, it has 5 O at 1.88 to 2.07 Å, and 5 O atoms have moved 0.6 to 0.8 Å off their sites. At a charge of +1, with five unpaired electrons and 54% of the atoms' spin on one Cr, it has 5 O at 1.86 to 2.10 Å, and 5 O atoms have moved 0.6 to 0.8 Å off their sites. At a charge of 0, with four unpaired electrons and 51% of the atoms' spin on one Cr, it has 5 O at 1.96 to 2.09 Å, and 5 O atoms have moved 0.6 to 0.7 Å off their sites.", "Formation energy, not settled: 3.25 eV with the Fermi level in mid-gap (−0.69 eV at the valence-band top and 4.73 eV at the conduction-band bottom), with a chemical potential, counted from the element at 0 K, of −5.53 eV for Cr, in equilibrium with solid Ga₂O₃ from the Materials Project, solid Rb₂Cr₂O₇ from the Materials Project and solid RbCr₃O₈ from the Materials Project. By these energies the crystal can't form from O₂ at 1000 K and 1 bar (−1.10 eV for O), so the growth that needs the least of that gas is taken, whether or not it is the best. Where the energy is below zero, the defect would form until it had moved the Fermi level.", "At a charge of +1 the defect can capture a hole from the valence-band top, which frees 2.30 eV. Its luminescence isn't settled, since its levels aren't, so these numbers are only for information. The atoms then move, by 1.6 amu^½ Å in mass-weighted distance, and give 0.73 eV to phonons, so the emission peaks at 1.57 eV. Of that relaxation, 0.39 eV is the correction for the cell's size, mostly for the ions' polarisation beyond it. The motion and its forces are only those within the cell. By the forces that set off that motion, the phonons' mean energy is 81 meV, and so the Huang–Rhys factor is 9.1. That makes the band 0.57 eV wide at half its height in the cold, and 0.60 eV at 300 K. The two states' parabolas cross 0.84 eV up, which is the classical barrier to capture without light. Any error in HSE06's gap passes into these energies.", "At a charge of +6, +5, +4, +3 and +2 at least one starting structure didn't settle, or rearranged the whole cell, and is left out. Where Cr has a partly filled d or f shell, its levels are less sure, since r²SCAN misplaces such a shell. The spin isn't settled, since with three unpaired electrons the charge of +1 lies only about 0.04 eV higher than with five. At a charge of +4 a state with four unpaired electrons lay lowest in PBEsol, but had some of its charge in a band. So the one that was kept, with two unpaired electrons, may be an excited state, and that charge more stable than it seems. At a charge of +5 a state with three unpaired electrons lay lowest in PBEsol, but had some of its charge in a band. So the one that was kept, with one unpaired electron, may be an excited state, and that charge more stable than it seems. No run was made at a negative charge, since the search stops where PBEsol shows no level of the defect's own for more electrons, so such a state isn't ruled out. That near the valence-band top, and at so high a charge, (+5/+2) may not lie in the gap at all, given the error of the correction for the cell's size. At a charge of +5 the correction for the cell's size is 6.4 eV. It takes the charge as a point, and hasn't been tested here at so high a charge, so what rests on that state is less sure than usual.", "These further numbers aren't settled. States at a charge of +6, +4 and +3 aren't counted, since the whole cell rearranged. If they are counted, then by r²SCAN's own states, at +6, +5, +4, +3, +2, +1 and 0, (+6/+3) lies 0.09 eV above the valence-band top, (+3/+2) lies 0.15 eV above the valence-band top and the uncounted state at a charge of +4 misses being stable by 0.14 eV."], "on_the_method": {"known_error": "This sort of defect wasn't checked systematically, but donors' levels deeper than 0.1 eV were 0.4 eV from measured ones on average, and anion vacancies' 0.6 eV; formation energies were 0.5 eV off for Schottky and Frenkel pairs, nearly all in halides, and a like calculation of neutral oxygen vacancies was 0.8 eV off."}}, "run_times": {"this_property": ["Our DFT code, r²SCAN single point (12 atoms, 48 k-points): 9 s on 4 vCPUs (Intel Xeon).", "Our DFT code, HSE06 single point with band energies (12 atoms, 63 k-points, bands at 5 k-points): 86 s on 16 vCPUs (AMD EPYC).", "Our DFT code, r²SCAN single point with band energies (12 atoms, 108 k-points, bands at 4 k-points): 12 s on 4 vCPUs (Intel Xeon).", "Our DFT code, r²SCAN DFPT Γ-point phonons, permittivity and Born charges with their ground state (12 atoms, 96 k-points, further k-points of its own for the field's response): 29 s on 16 vCPUs (AMD EPYC).", "pydefect, finite-size charge corrections, 40 runs: 2 to 3 s each on 4 vCPUs, summing to 92 s.", "Its runs, timed or not, include those on the perfect crystal, and any on an element, but not those behind its hull of competing phases."]}}